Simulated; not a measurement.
{"series": "Sc through openings in monolayer GaSe", "what_changes": "the opening", "about": "These values are gathered from the members' own records, and the series may have further members that aren't given here. A pair of members is compared in the methods that have both. The methods disagree on it if two put it in opposite orders, each by more than any stated margin, and it's otherwise too close to tell if one is within that margin. Signs are counted likewise. A percentage is null where the mean size is within the margin. Agreement between methods doesn't show that they're right.", "quantities": [{"quantity": "the barrier for one neutral atom to pass through, from where it lands on the upper face (0 where it falls into the opening; a low one can hide a deep trap, as it leaves out the energy to get away), in eV", "methods_and_checks": ["Plane-wave PAW DFT in our DFT code, on a neutral, free-standing sheet. r²SCAN+rVV10 (in TaS₂ and NbS₂, rev-vdW-DF2) relaxed the minima and paths, which the learned potential PET-MAD-S 1.6 proposed, and the other functionals are single points at its structures. The barriers are unchecked, as we found no measured one for a metal's passage through a known opening. Against related measurements, mostly on supported sheets or bulk crystals, r²SCAN+rVV10 missed two of our marks. Taking a top under the free atom's energy plus 0.3 eV as passable, it gave 4 of 5 reported outcomes (3 of them inferred with DFT's help), but not the only one that was blocked, Au at bilayer silica. For K on graphene it gave a binding 46% (0.46 eV) stronger, and a height just over 7% lower, than those on graphite, against marks of 25% and 7%. It met our marks on 6 bond lengths in graphene's holes (1.2% off on average; 4 are EXAFS fits of N-doped carbon powders) and on adatoms' sites and magnetism (5 of 6 right, but not Co's site). The search can miss a lower path or minimum. A second one, with other random starts and twice the effort, moved 5 of 58 random cases' barriers by over 0.1 eV: one down by 0.4 eV (53%), and four up by 8 to 14%. Another learned potential led DFT to a barrier over 0.1 eV lower in 2 of 27 (by 4 to 5%), and to such a deeper minimum in 1 of 28 (by 7% of its binding). Cells about twice as large moved 10 barriers by 0.05 eV on average (1.5% of their mean, but 45% of the smallest), and their binding energies by up to 7%, though the cases that depend most on the k-mesh weren't among them. In 4 cases VASP, on the same structures, differed by up to 0.02 eV in the barrier (at most 8%) and up to 0.13 eV in the binding energy (29% of that one)."], "members": [{"member": "no defect", "note": "A trap lies on the path, out of which the atom has to climb about 1.5 eV in r²SCAN+rVV10, more than the barrier from above. The finer k-mesh moved r²SCAN+rVV10's binding energy from 2.74 to 2.48 eV, so it probably depends on the cell's size too.", "r²SCAN+rVV10": 0.75, "HSE06+rVV10": 0.61, "rev-vdW-DF2": 0.9, "RPBE": 1.03}, {"member": "one Se vacancy in the upper face", "note": "A trap lies on the path, out of which the atom has to climb about 2.1 eV in r²SCAN+rVV10, more than the barrier from above. On the way from below the atom meets a trap, out of which it has to climb about 2.1 eV in r²SCAN+rVV10, more than the barrier from that side. In r²SCAN+rVV10 the opening holds the atom 1.5 eV more tightly than the perfect sheet does, so getting away costs more than passing. The finer k-mesh moved r²SCAN+rVV10's barrier from 0.71 to 0.94 eV, so it probably depends on the cell's size too.", "r²SCAN+rVV10": 0.94, "HSE06+rVV10": 0.86, "rev-vdW-DF2": 0.91, "RPBE": 1.16}], "agreement": {"margin": 0.1, "all methods": {"on_each_member's_sign": {"agree": 2, "disagree": 0}, "on_each_pair's_order": {"agree": 0, "disagree": 0, "too_close_to_tell": 1}}, "HSE06+rVV10 against r²SCAN+rVV10": {"on_each_member's_sign": {"agree": 2, "disagree": 0}, "on_each_pair's_order": {"agree": 1, "disagree": 0}, "mean_difference": -0.11, "mean_absolute_difference_as_percent_of_the_mean_size": 13.0, "mean_absolute_difference_in_changes_between_members_as_percent_of_their_mean_size": 31.6}, "rev-vdW-DF2 against r²SCAN+rVV10": {"on_each_member's_sign": {"agree": 2, "disagree": 0}, "on_each_pair's_order": {"agree": 0, "disagree": 0, "too_close_to_tell": 1}, "mean_difference": 0.06, "mean_absolute_difference_as_percent_of_the_mean_size": 10.7, "mean_absolute_difference_in_changes_between_members_as_percent_of_their_mean_size": 94.7}, "RPBE against r²SCAN+rVV10": {"on_each_member's_sign": {"agree": 2, "disagree": 0}, "on_each_pair's_order": {"agree": 1, "disagree": 0}, "mean_difference": 0.25, "mean_absolute_difference_as_percent_of_the_mean_size": 29.6, "mean_absolute_difference_in_changes_between_members_as_percent_of_their_mean_size": 31.6}}}, {"quantity": "the atom's binding energy in the deepest minimum that was found at the opening with the sheet's atoms in their places, from the free atom (positive where it binds), in eV", "methods_and_checks": ["Plane-wave PAW DFT in our DFT code, on a neutral, free-standing sheet. r²SCAN+rVV10 (in TaS₂ and NbS₂, rev-vdW-DF2) relaxed the minima and paths, which the learned potential PET-MAD-S 1.6 proposed, and the other functionals are single points at its structures. The barriers are unchecked, as we found no measured one for a metal's passage through a known opening. Against related measurements, mostly on supported sheets or bulk crystals, r²SCAN+rVV10 missed two of our marks. Taking a top under the free atom's energy plus 0.3 eV as passable, it gave 4 of 5 reported outcomes (3 of them inferred with DFT's help), but not the only one that was blocked, Au at bilayer silica. For K on graphene it gave a binding 46% (0.46 eV) stronger, and a height just over 7% lower, than those on graphite, against marks of 25% and 7%. It met our marks on 6 bond lengths in graphene's holes (1.2% off on average; 4 are EXAFS fits of N-doped carbon powders) and on adatoms' sites and magnetism (5 of 6 right, but not Co's site). The search can miss a lower path or minimum. A second one, with other random starts and twice the effort, moved 5 of 58 random cases' barriers by over 0.1 eV: one down by 0.4 eV (53%), and four up by 8 to 14%. Another learned potential led DFT to a barrier over 0.1 eV lower in 2 of 27 (by 4 to 5%), and to such a deeper minimum in 1 of 28 (by 7% of its binding). Cells about twice as large moved 10 barriers by 0.05 eV on average (1.5% of their mean, but 45% of the smallest), and their binding energies by up to 7%, though the cases that depend most on the k-mesh weren't among them. In 4 cases VASP, on the same structures, differed by up to 0.02 eV in the barrier (at most 8%) and up to 0.13 eV in the binding energy (29% of that one)."], "members": [{"member": "no defect", "note": "In r²SCAN+rVV10 a minimum with an atom of the sheet out of its place lies 0.79 eV deeper. The finer k-mesh moved r²SCAN+rVV10's binding energy from 2.74 to 2.48 eV, so it probably depends on the cell's size too.", "r²SCAN+rVV10": 2.48, "HSE06+rVV10": 2.19, "rev-vdW-DF2": 2.55, "RPBE": 2.01}, {"member": "one Se vacancy in the upper face", "note": "In r²SCAN+rVV10 a minimum with an atom of the sheet out of its place lies 1.41 eV deeper. The finer k-mesh moved r²SCAN+rVV10's barrier from 0.71 to 0.94 eV, so it probably depends on the cell's size too.", "r²SCAN+rVV10": 3.96, "HSE06+rVV10": 3.62, "rev-vdW-DF2": 3.71, "RPBE": 3.13}], "agreement": {"margin": 0.1, "all methods": {"on_each_member's_sign": {"agree": 2, "disagree": 0}, "on_each_pair's_order": {"agree": 1, "disagree": 0}}, "HSE06+rVV10 against r²SCAN+rVV10": {"on_each_member's_sign": {"agree": 2, "disagree": 0}, "on_each_pair's_order": {"agree": 1, "disagree": 0}, "mean_difference": -0.315, "mean_absolute_difference_as_percent_of_the_mean_size": 9.8, "mean_absolute_difference_in_changes_between_members_as_percent_of_their_mean_size": 3.4}, "rev-vdW-DF2 against r²SCAN+rVV10": {"on_each_member's_sign": {"agree": 2, "disagree": 0}, "on_each_pair's_order": {"agree": 1, "disagree": 0}, "mean_difference": -0.09, "mean_absolute_difference_as_percent_of_the_mean_size": 5.0, "mean_absolute_difference_in_changes_between_members_as_percent_of_their_mean_size": 21.6}, "RPBE against r²SCAN+rVV10": {"on_each_member's_sign": {"agree": 2, "disagree": 0}, "on_each_pair's_order": {"agree": 1, "disagree": 0}, "mean_difference": -0.65, "mean_absolute_difference_as_percent_of_the_mean_size": 20.2, "mean_absolute_difference_in_changes_between_members_as_percent_of_their_mean_size": 24.3}}}]}